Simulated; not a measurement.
{"title": "A matched pair for the selective deposition of HfO₂: HfCl₄, with SiMe₃(NMe₂) as the inhibitor, on Co(0001) and on SiO₂", "precursor": "HfCl₄ [hafnium tetrachloride]", "inhibitor": "SiMe₃(NMe₂) [(dimethylamino)trimethylsilane]", "co-reactant": "H₂O [water]", "series": ["Selective deposition: HfCl₄ [hafnium tetrachloride], after SiMe₃(NMe₂) [(dimethylamino)trimethylsilane], on two surfaces. The first is each member in turn, and the second is amorphous SiO₂ with 4.1 OH per nm²", "Selective deposition: each precursor, after SiMe₃(NMe₂) [(dimethylamino)trimethylsilane], on two surfaces. The first is bare Co(0001), and the second is amorphous SiO₂ with 4.1 OH per nm²", "Selective deposition: HfCl₄ [hafnium tetrachloride], after each inhibitor, on two surfaces. The first is bare Co(0001), and the second is amorphous SiO₂ with 4.1 OH per nm²"], "method": "Plane-wave PAW DFT, on periodic slabs. Learned potentials quenched any glass and proposed the poses and paths, and r²SCAN+rVV10 refined the lowest, so it gives the structures, bond lengths and charges. The other functionals' energies are single points on those structures, with hybrids only where the slab has a gap. A lower pose or path may exist, and only a few sorts of first reaction were searched. On a layer those were up to three sorts at what is left of the surface, and one attack on the inhibitor.", "known_errors": "Such calculations failed our test of whether they predict a measured selectivity. A kinetic rule, which we fixed beforehand, turned their energies into a call of growth on one surface, on the other, or with no selectivity. It was right for 22 of 50 published cases (44%), where always saying “no selectivity” is right for 25. Of the 25 selective cases it got 6 and had 3 backwards, and it called 9 of the other 25 selective. Where all the functionals agreed it was right for 19 of 38. On 24 further cases it got 11, as does that same guess. This tests the slabs, the energies and that rule together, and says nothing of any one energy's accuracy. The simpler comparisons of rates that are given here weren't tested themselves, and neither they nor the methods' agreement should be read as a forecast of whether or where a film grows. Each surface is one small, ideal patch, which is taken to stay as it is. A rate is that of the most reactive site that was found, however scarce, so a face with few such sites can seem as reactive as one with many. Steps, grain boundaries, dirt, later reactions, the precursor's decomposition in the gas and the growth of nuclei are left out, so a ratio of first steps' rates isn't a film's selectivity. This method's transition states missed our check against measurements: r²SCAN+rVV10 put 18 of 19, mostly of small molecules on silicon and metals, lower against the gas than experiments do, and was off by 0.38 eV on average (76% of their mean size, or 3.7 decades in a rate at 250 °C), and rev-vdW-DF2 by 0.30 eV (59%). A second check judged r²SCAN+rVV10's mean errors by pass marks that we fixed beforehand. Its measurements are mostly of small molecules, and its desorptions mostly of weakly bound ones, near 200 K. The 55 free-energy barriers to desorption from metals were 22% off, mostly too high, which passes, but is no better than guessing one value for all (rev-vdW-DF2 was 30% off, mostly too low, and misses). Without Au and Ag r²SCAN+rVV10's error is 32%, which would miss. The 31 on bare oxides and graphite were 18% off, which passes (rev-vdW-DF2 was 29% off, and misses). The 20 prefactors of desorption were 1.5 decades off, mostly too high, which only just passes, but is no better than guessing one value for all. The 16 free-energy barriers to a first reaction on metals were 26% off, mostly too low, which misses (rev-vdW-DF2 was 26% off, mostly too low, and misses). The 14 free-energy barriers to a layer's decomposition on metals were 51% off, mostly too high, which misses, and is no better than guessing one value for all (rev-vdW-DF2 was 50% off, and misses). The worst was four times too high, in a perfect layer that left its fragments no free site, and 3 more layers gave no value. The 10 chances that a precursor reacts at a collision were 4.2 decades off, too high in 8, which misses, and is no better than guessing one value for all (rev-vdW-DF2 was 4.0 decades off, too high in 8, and misses). About half of those references are our estimates from the dose that saturates a face, whereas the calculation is for its best site. The 12 chances that H₂ or CH₄ reacts at a collision with a metal were 1.6 decades off, too high in 12, which passes (rev-vdW-DF2 was 1.0 decades off, too high in 10, and passes). The 43 full layers' densities were 27% off, which misses. On metals the outcome was right for 42 of 43 molecules that react on heating, and 18 of 27 that leave whole, which misses. Another 5 of its slowest cases hadn't ended. No rate was checked for a precursor of Mo, Ru or Hf, on a native oxide, or for any precursor on a layer. The SiO₂ slab isn't in its lowest form. The values here count from the slab as it was prepared, unless they say otherwise.", "definitions": "Energies are electronic ones, in eV, with no zero-point term. A binding energy, a top and a reaction energy count from the surface and the molecule apart, and are negative where they lie lower. A reaction's top is its highest saddle, or what stands in for one, and its products may lie higher still. Its barrier is that top above the whole molecule's bound state, as it's given. No barrier was searched between that state and the gas or a path's start, so the desorption barrier is taken as the binding's size. A reaction's values are those of the site where its path was followed, and its product may lie lower at another. A table of the fastest reaction's rates takes each method's own fastest at each temperature. But on a layer each reaction's way in from the gas was followed too, and gives the top where it's the harder step. A layer's loss counts from the intact layer, with any co-reactant apart. It's that of one of the better-held molecules, so a weaker one may go sooner, and the last ones later. A method that has no value for it is given r²SCAN+rVV10's in the fates. Those and the uptakes are a freshly dosed layer's, before any co-reactant. A star marks what is bound to the surface, and ·H a molecule or ligand that has taken up a hydrogen.", "rates": {"about": "Rates are by transition-state theory, from each named method's energies on r²SCAN+rVV10's structures, with a value for each temperature. The spread is the range of the methods' logarithms. rev-vdW-DF2 and optB88-vdW are close kin, so their agreement shows little. Gases are ideal, with their translation, rigid rotation, symmetry number and spin. Calculated vibrations are r²SCAN+rVV10's harmonic ones, of the whole molecule and of the surface's light atoms that it engages. A small imaginary one counts as real, and any under 50 cm⁻¹ is raised to that. Vibrations from the clean face are r²SCAN+rVV10's harmonic ones for the same sort of state without the inhibitor, so they leave out any entropy that crowding takes. Estimated vibrations come from a rule of ours, which turns a gas's rigid motions into soft vibrations and is fitted to calculated ones, so their prefactors are only typical ones. On 919 calculated states, most of them outside that fit, it misses the free energy's thermal part by 12% on average (about 13-fold in a rate at 280 °C), and by far more with bulky ligands, so it's shifted to match a like calculated state where there is one. Every site is taken to cover 0.2 nm², to match the calculated one, to ignore its neighbours and to trap each molecule that strikes it while it's empty. Desorption follows from that by detailed balance. “At once” marks a constant over kT/h, about 10¹³ s⁻¹, where this theory fails and no spread is given. A reaction's rate is how fast an unreacted site is converted for good, if that were its only reaction. A product can fall back until its by-product leaves, or until a further step uses it up, which is assumed to take a second. Only the time that a site spends unreacted is counted, unless a reaction's note says otherwise, so a rate can exceed that step's. A layer's group that leaves as a molecule counts as lost only once it's in the gas. An H atom that splits off an arriving molecule on a metal is assumed not to return. The rate includes the wait for a molecule, so it can't exceed the collisions, and methods that all reach that limit may still differ on the barrier. Tunnelling, other conformers and a weakly bound molecule's free gliding are left out, so the spread isn't the whole error. These are single steps on an ideal face, and not rates of growth.", "celsius": [150, 250, 350], "pressures_Pa": {"inhibitor": 100, "co-reactant": 100}}, "surfaces": {"Co(0001)": {"is": "bare Co(0001)", "work_function_eV": {"r²SCAN+rVV10": 5.11}}, "SiO₂": {"is": "amorphous SiO₂ with 4.1 OH per nm²", "note": "This is one patch of 1.5 nm² of one glass, whose sites differ from each other and from other patches'. It has strained small rings, and hollows about 5 Å deep.", "slab's_band_edges_from_the_vacuum_eV": {"r²SCAN+rVV10": {"highest_filled": -8.15, "lowest_empty": -1.93}, "HSE06-D3(BJ)": {"highest_filled": -9.09, "lowest_empty": -1.75}}}}, "precursor_on_the_clean_surfaces": {"Co(0001)": {"cell": "0.84 nm², 64 atoms before the gas, 3×3 k-points and 510 eV", "whole_molecule": {"held_by": "7 bonds between its Hf and the face's Co and 6 bonds between its Cl and the face's Co", "shortest_distances_Å": {"its Hf to the face's Co": 2.31, "its Cl to the face's Co": 2.52}, "its_most_stretched_bond": "Hf–Cl, by 11%", "bader_charge_of_the_bound_molecule_e": -0.55, "binding_energy_eV": {"r²SCAN+rVV10": -2.2, "rev-vdW-DF2": -1.86, "optB88-vdW": -1.86, "spread": "0.34 eV (15%)"}, "vibrations": "calculated", "desorption": {"log10_prefactor_per_second_at_250_C": 16.7, "log10_rate_constant_per_second": {"r²SCAN+rVV10": [-8.2, -3.4, -0.2], "rev-vdW-DF2": [-4.2, -0.2, 2.5], "optB88-vdW": [-4.2, -0.1, 2.5], "spread": [4.0, 3.3, 2.7]}}}, "fastest_reaction_by_r²SCAN+rVV10_at_250_C": {"equation": "HfCl₄ → HfCl₃* + Cl*", "doubts": ["Some of these results are doubtful; see the notes after them."], "sort": "scission of its Hf–Cl bond", "lengths_at_its_top_Å": {"Hf–Cl, parting": 2.64}, "bader_charge_of_the_gas's_atoms_at_its_end_e": -0.39, "reaction_energy_eV": {"r²SCAN+rVV10": -2.23, "rev-vdW-DF2": -1.85, "optB88-vdW": -1.87, "spread": "0.38 eV (17%)"}, "vibrations": "calculated", "log10_prefactor_per_second_at_250_C": 12.3, "notes_on_the_results": {"doubts": ["By r²SCAN+rVV10 at 250 °C its product mostly falls back, so its rate rests on the assumed further step, and would be higher if that is quicker, as when its parts move apart on the metal or one of them desorbs."]}}}, "SiO₂": {"cell": "1.45 nm², 101 atoms before the gas, 1×1 k-points and 540 eV", "whole_molecule": {"held_by": "2 bonds between its Hf and the face's O and 2 hydrogen bonds between its Cl and the face's H", "shortest_distances_Å": {"its Hf to the face's O": 2.32, "its Cl to the face's H": 2.36}, "its_most_stretched_bond": "Hf–Cl, by 6%", "bader_charge_of_the_bound_molecule_e": -0.04, "binding_energy_eV": {"r²SCAN+rVV10": -1.32, "rev-vdW-DF2": -1.03, "optB88-vdW": -1.28, "HSE06-D3(BJ)": -1.36, "ωB97M-V": -1.44, "spread": "0.41 eV (31%)"}, "vibrations": "calculated", "desorption": {"log10_prefactor_per_second_at_250_C": 17.4, "log10_rate_constant_per_second": {"r²SCAN+rVV10": [3.0, 5.7, 7.6], "rev-vdW-DF2": [6.4, 8.5, 9.9], "optB88-vdW": [3.5, 6.2, 8.0], "HSE06-D3(BJ)": [2.5, 5.4, 7.3], "ωB97M-V": [1.6, 4.6, 6.7], "spread": [4.8, 3.9, 3.2]}}}, "fastest_reaction_by_r²SCAN+rVV10_at_250_C": {"equation": "O–H* + HfCl₄ → O–HfCl₃* + HCl", "sort": "exchange of its Cl with the face's O–H", "lengths_at_its_top_Å": {"O–H, parting": 1.39, "H–Cl, forming": 1.43, "Hf–O, forming": 2.1}, "reaction_energy_with_the_by_product_in_the_gas_eV": {"r²SCAN+rVV10": -0.56, "rev-vdW-DF2": -0.43, "optB88-vdW": -0.59, "HSE06-D3(BJ)": -0.66, "ωB97M-V": -0.67, "spread": "0.24 eV (43%)"}, "desorption_barrier_of_the_by_product_eV": {"r²SCAN+rVV10": 0.5, "rev-vdW-DF2": 0.4, "optB88-vdW": 0.49, "HSE06-D3(BJ)": 0.43, "ωB97M-V": 0.49, "spread": "0.10 eV (20%)"}, "vibrations": "calculated", "log10_prefactor_per_second_at_250_C": 12.5}}}, "inhibitor_on_the_clean_surfaces": {"Co(0001)": {"cell": "0.84 nm², 64 atoms before the gas, 3×3 k-points and 510 eV", "whole_molecule": {"held_by": "1 bond between its N and the face's Co", "shortest_distances_Å": {"its N to the face's Co": 2.25}, "its_most_stretched_bond": "Si–N, by 5%", "bader_charge_of_the_bound_molecule_e": -0.02, "binding_energy_eV": {"r²SCAN+rVV10": -1.08, "rev-vdW-DF2": -0.84, "optB88-vdW": -0.97, "spread": "0.24 eV (22%)"}, "vibrations": "calculated", "desorption": {"log10_prefactor_per_second_at_250_C": 18.4, "log10_rate_constant_per_second": {"r²SCAN+rVV10": [6.3, 8.7, 10.2], "rev-vdW-DF2": [9.2, 11.0, 12.2], "optB88-vdW": [7.7, 9.8, 11.1], "spread": [2.9, 2.3, 2.0]}}}, "fastest_reaction_by_r²SCAN+rVV10_at_250_C": {"equation": "SiMe₃(NMe₂) → C₅H₁₄NSi* + H*, by C–H scission", "doubts": ["Some of these results are doubtful; see the notes after them."], "sort": "scission of one of its C–H bonds", "lengths_at_its_top_Å": {"C–H, parting": 1.79}, "bader_charge_of_the_gas's_atoms_at_its_end_e": -0.66, "reaction_energy_eV": {"r²SCAN+rVV10": -1.29, "rev-vdW-DF2": -0.97, "optB88-vdW": -0.95, "spread": "0.34 eV (26%)"}, "vibrations": "calculated", "log10_prefactor_per_second_at_250_C": 13.8, "notes_on_the_results": {"doubts": ["By r²SCAN+rVV10 at 250 °C its H could return within a second, so its rate holds only if that H is carried off.", "Its reaction energy is that of a lower form of the product, to which no way was calculated."]}}, "other_reactions": [{"equation": "SiMe₃(NMe₂) → SiMe₃* + NMe₂*", "doubts": ["Some of these results are doubtful; see the notes after them."], "r²SCAN+rVV10": {"reaction_energy_eV": -1.26}, "notes_on_the_results": {"doubts": ["No path was found.", "On its path the molecule comes near its periodic image, so the values include that contact."]}}]}, "SiO₂": {"cell": "1.45 nm², 101 atoms before the gas, 1×1 k-points and 540 eV", "whole_molecule": {"held_by": "1 hydrogen bond between its N and the face's H", "shortest_distances_Å": {"its N to the face's H": 1.61}, "its_most_stretched_bond": "Si–N, by 3%", "bader_charge_of_the_bound_molecule_e": 0.12, "binding_energy_eV": {"r²SCAN+rVV10": -1.08, "rev-vdW-DF2": -1.06, "optB88-vdW": -1.3, "HSE06-D3(BJ)": -1.18, "ωB97M-V": -1.06, "spread": "0.24 eV (22%)"}, "vibrations": "calculated", "desorption": {"log10_prefactor_per_second_at_250_C": 18.4, "log10_rate_constant_per_second": {"r²SCAN+rVV10": [6.5, 8.8, 10.3], "rev-vdW-DF2": [9.0, 10.5], "optB88-vdW": [4.0, 6.7, 8.6], "HSE06-D3(BJ)": [5.4, 9.6], "ωB97M-V": [6.9, 9.1, 10.6]}}}, "fastest_reaction_by_r²SCAN+rVV10_at_250_C": {"equation": "O–H* + SiMe₃(NMe₂) → O–SiMe₃* + HNMe₂", "doubts": ["Some of these results are doubtful; see the notes after them."], "sort": "exchange of its NMe₂ with the face's O–H", "lengths_at_its_top_Å": {"O–H, parting": 2.16, "H–N, forming": 1.02, "Si–O, forming": 1.93}, "reaction_energy_with_the_by_product_in_the_gas_eV": {"r²SCAN+rVV10": -0.99, "rev-vdW-DF2": -0.92, "optB88-vdW": -1.02, "HSE06-D3(BJ)": -1.01, "ωB97M-V": -1.0, "spread": "0.10 eV (10%)"}, "desorption_barrier_of_the_by_product_eV": {"r²SCAN+rVV10": 0.51, "rev-vdW-DF2": 0.47, "optB88-vdW": 0.66, "HSE06-D3(BJ)": 0.54, "ωB97M-V": 0.54, "spread": "0.19 eV (37%)"}, "vibrations": "calculated", "log10_prefactor_per_second_at_250_C": 12.1, "notes_on_the_results": {"doubts": ["An approximate top stands in for its transition state, so its rate is rough.", "Its top is a saddle that a separate search of ours found, and wasn't converged again here."]}}}}, "inhibitor_layers": {"Co(0001)": {"form": "a layer of SiC₅H₁₄N from SiMe₃(NMe₂), held by N–Co and C–Co bonds (SiMe₃(NMe₂) → SiC₅H₁₄N* + ½ H₂)", "molecules_in_the_cell": 3, "molecules_per_nm2": 2.0, "height_Å": 5.9, "bonds_to_the_face": {"C–Co": {"for_each_molecule": 3.0, "mean_Å": 2.2}, "N–Co": {"for_each_molecule": 1.0, "mean_Å": 2.1}}, "share_of_the_face_hidden_from_above": 0.81, "widest_opening_from_above_Å": 2.8, "widest_opening_with_one_missing_Å": 6.4, "energy_of_adding_the_first_eV": {"r²SCAN+rVV10": -0.88, "rev-vdW-DF2": -0.63, "optB88-vdW": -0.64, "spread": "0.25 eV (28%)"}, "loss_by_heat": {"equation": "C₅H₁₄NSi* → CH₃* + C₄H₁₁NSi*", "doubts": ["Only the scission of one of each molecule's Si–C bonds was searched. Its other bonds may part far sooner.", "Some of these results are doubtful; see the notes after them."], "reaction_energy_eV": {"r²SCAN+rVV10": 0.1, "rev-vdW-DF2": 0.13, "optB88-vdW": 0.28, "spread": "0.18 eV (180%)"}, "vibrations": "calculated and estimated", "log10_rate_of_crossing_its_top_per_molecule_per_second": {"r²SCAN+rVV10": [0.6, 2.9, 4.4], "rev-vdW-DF2": [1.9, 3.9, 5.3], "optB88-vdW": [0.7, 3.0, 4.5], "spread": [1.3, 1.0, 0.9]}, "notes_on_the_results": {"doubts": ["By r²SCAN+rVV10 at 250 °C its product mostly falls back, so its rate of crossing is an upper limit on its decomposing by this path.", "In C₅H₁₄NSi* → CH₃* + C₄H₁₁NSi* nothing was followed to the gas. Its products lie where the path ended, which may be far above their lowest places. So the molecule may decompose nearly as fast as it crosses that top."]}}, "loss_by_H₂O": {"equation": "C₅H₁₄NSi* + H₂O → SiMe₃(NMe₂) + OH*", "reaction_energy_with_the_by_product_in_the_gas_eV": {"r²SCAN+rVV10": -0.16, "rev-vdW-DF2": -0.03, "optB88-vdW": 0.04, "spread": "0.20 eV (125%)"}, "vibrations": "calculated", "log10_rate_per_molecule_per_second": {"r²SCAN+rVV10": [-0.8, -0.2, 0.3], "rev-vdW-DF2": [-1.0, -0.3, 0.2], "optB88-vdW": [-0.8, -0.2, 0.3], "spread": [0.2, 0.1, 0.1]}}}, "SiO₂": {"form": "a layer of SiC₃H₉ from SiMe₃(NMe₂), held by Si–O bonds, in place of some of the face's H (SiMe₃(NMe₂) + H* → SiC₃H₉* + C₂H₇N)", "molecules_in_the_cell": 4, "molecules_per_nm2": 2.8, "height_Å": 3.1, "bonds_to_the_face": {"Si–O": {"for_each_molecule": 1.0, "mean_Å": 1.67}}, "share_of_the_face_hidden_from_above": 0.79, "widest_opening_from_above_Å": 3.2, "widest_opening_with_one_missing_Å": 5.1, "face's_protons_left_in_the_cell": {"O–H": 2}, "energy_of_adding_the_first_eV": {"r²SCAN+rVV10": -1.06, "rev-vdW-DF2": -0.97, "optB88-vdW": -1.11, "HSE06-D3(BJ)": -1.12, "ωB97M-V": -1.06, "spread": "0.15 eV (14%)"}, "loss_by_heat": {"equation": "C₃H₉OSi* + H* → C₃H₁₀OSi", "doubts": ["Some of these results are doubtful; see the notes after them."], "reaction_energy_with_the_by_product_in_the_gas_eV": {"r²SCAN+rVV10": 2.16, "rev-vdW-DF2": 1.95, "optB88-vdW": 2.21, "HSE06-D3(BJ)": 2.31, "ωB97M-V": 2.17, "spread": "0.36 eV (17%)"}, "vibrations": "calculated and estimated", "log10_rate_per_molecule_per_second": {"r²SCAN+rVV10": [-5.6, -1.4, 1.1], "rev-vdW-DF2": [-3.7, -0.4, 1.9], "optB88-vdW": [-6.0, -1.5, 1.2], "HSE06-D3(BJ)": [-7.2, -2.5, 0.2], "ωB97M-V": [-5.7, -1.7, 0.8], "spread": [3.5, 2.1, 1.7]}, "notes_on_the_results": {"doubts": ["Its top has no imaginary vibration among the atoms that were moved, so it's very flat, or needs more of the face to move.", "A path with a saddle 0.28 eV lower was passed over, for its poorer product or its other stages.", "The step C₃H₉OSi* + H* → C₃H₁₀OSi uses up a cell's 2 remaining acidic H, so by itself it can take at most 2 of its 4 molecules, and only thins the layer.", "The layer is crowded, in that its weakest molecule gains 0.4 eV less than a lone one in r²SCAN+rVV10. Any one molecule's loss can relieve that, so a fast loss may only thin the layer."]}}, "loss_by_H₂O": {"equation": "C₃H₉Si* + H₂O → C₃H₁₀OSi + H*", "doubts": ["Some of these results are doubtful; see the notes after them."], "reaction_energy_with_the_by_product_in_the_gas_eV": {"rev-vdW-DF2": 0.29, "optB88-vdW": 0.51, "HSE06-D3(BJ)": 0.46, "ωB97M-V": 0.45}, "vibrations": "calculated", "log10_rate_per_molecule_per_second": {"rev-vdW-DF2": [-12.5, -9.8], "HSE06-D3(BJ)": [-14.0, -11.0, -9.0], "ωB97M-V": [-13.4, -10.5, -8.6]}, "notes_on_the_results": {"doubts": ["The layer is crowded, in that its weakest molecule gains 0.4 eV less than a lone one in r²SCAN+rVV10. Any one molecule's loss can relieve that, so a fast loss may only thin the layer."]}}}}, "precursor_on_a_full_layer": {"Co(0001)": {"note": "These take the layer as given, though r²SCAN+rVV10 doesn't show it to stay at 150 or 250 or 350 °C.", "cell": "1.47 nm², with 175 atoms in the slab and its layer, 2×2 k-points and a cutoff of 510 eV", "not_searched": ["The products of scission of its Hf–Cl bond didn't keep their bonds as DFT relaxed them."], "whole_molecule": {"held_by": "no bond or hydrogen bond, going by distances", "shortest_distances_Å": {"its Cl to the face's Co": 3.33}, "height_of_its_Hf_above_the_undisturbed_layer's_highest_heavy_atom_Å": 0.1, "bader_charge_of_the_bound_molecule_e": -0.07, "binding_energy_eV": {"r²SCAN+rVV10": -0.63, "rev-vdW-DF2": -0.55, "optB88-vdW": -0.78, "spread": "0.23 eV (37%)"}, "vibrations": "estimated", "desorption": {"log10_prefactor_per_second_at_250_C": 16.5, "log10_rate_constant_per_second": {"r²SCAN+rVV10": [10.3, 11.5, 12.3], "rev-vdW-DF2": [11.3, 12.3, 13.0], "optB88-vdW": [8.5, 11.0]}}}, "notes_on_the_results": {"doubts": ["The whole precursor binds more strongly once it has entered between the inhibitors, which is listed as a reaction."]}}, "SiO₂": {"note": "These take the layer as given, though r²SCAN+rVV10 doesn't show it to stay at 350 °C.", "cell": "1.45 nm², with 149 atoms in the slab and its layer, 1×1 k-points and a cutoff of 540 eV", "whole_molecule": {"held_by": "no bond or hydrogen bond, going by distances", "shortest_distances_Å": {"its Hf to an inhibitor's C": 2.93}, "height_of_its_Hf_above_the_undisturbed_layer's_highest_heavy_atom_Å": 0.3, "bader_charge_of_the_bound_molecule_e": -0.02, "binding_energy_eV": {"r²SCAN+rVV10": -0.53, "rev-vdW-DF2": -0.39, "optB88-vdW": -0.66, "HSE06-D3(BJ)": -0.67, "ωB97M-V": -0.62, "spread": "0.28 eV (53%)"}, "vibrations": "estimated", "desorption": {"log10_prefactor_per_second_at_250_C": 16.5, "log10_rate_constant_per_second": {"r²SCAN+rVV10": [11.5, 12.5, 13.1], "rev-vdW-DF2": ["at once", "at once", "at once"], "optB88-vdW": [11.3, 12.1], "HSE06-D3(BJ)": [9.8, 11.1, 12.0], "ωB97M-V": [10.4, 11.6, 12.4]}}}, "fastest_reaction_by_r²SCAN+rVV10_at_250_C": {"equation": "O–H* + HfCl₄ → O–HfCl₃* + HCl", "doubts": ["Some of these results are doubtful; see the notes after them."], "sort": "exchange of its Cl with the face's O–H", "lengths_at_its_top_Å": {"O–H, parting": 1.55, "H–Cl, forming": 1.36, "Hf–O, forming": 2.05}, "vibrations": "calculated and from the clean face and estimated", "log10_prefactor_per_second_at_250_C": 11.6, "notes_on_the_results": {"doubts": ["Its product is a lower form that another search met, perhaps at another place, and no path to that form was searched."]}}, "other_reactions": [{"equation": "O–[C₃H₉Si]* + HfCl₄ → O–HfCl₃* + [C₃H₉Si]Cl, where the inhibitor's group is in square brackets", "doubts": ["Some of these results are doubtful; see the notes after them."], "notes_on_the_results": {"doubts": ["Its saddle wasn't followed down to the reactants and the products.", "Its product is a lower form that another search met, perhaps at another place, and no path to that form was searched."]}}]}}, "precursor_on_a_layer_with_one_molecule_missing": {"Co(0001)": {"note": "These take the layer as given, though r²SCAN+rVV10 doesn't show it to stay at 150 or 250 or 350 °C.", "cell": "1.47 nm², with 154 atoms in the slab and its layer, 2×2 k-points and a cutoff of 510 eV", "not_searched": ["No further reaction was searched, since in the learned potential the precursor reacts freely with the face itself."], "whole_molecule": {"held_by": "bonding of its Hf to the face's Co and bonding of its Cl to the face's Co", "shortest_distances_Å": {"its Cl to the face's Co": 2.44, "its Hf to the face's Co": 2.42}, "height_of_its_Hf_above_the_undisturbed_layer's_highest_heavy_atom_Å": -2.9, "bader_charge_of_the_bound_molecule_e": -0.6, "binding_energy_eV": {"r²SCAN+rVV10": -2.53, "rev-vdW-DF2": -2.26, "optB88-vdW": -2.37, "spread": "0.27 eV (11%)"}, "vibrations": "estimated", "desorption": {"log10_prefactor_per_second_at_250_C": 17.5, "log10_rate_constant_per_second": {"r²SCAN+rVV10": [-11.9, -6.3, -2.5], "rev-vdW-DF2": [-8.7, -3.7, -0.3], "optB88-vdW": [-4.7, -1.1]}}}}, "SiO₂": {"note": "These take the layer as given, though r²SCAN+rVV10 doesn't show it to stay at 350 °C.", "cell": "1.45 nm², with 137 atoms in the slab and its layer, 1×1 k-points and a cutoff of 540 eV", "whole_molecule": {"held_by": "bonding of its Hf to the face's O", "shortest_distances_Å": {"its Hf to the face's O": 2.35}, "height_of_its_Hf_above_the_undisturbed_layer's_highest_heavy_atom_Å": -0.4, "bader_charge_of_the_bound_molecule_e": -0.06, "binding_energy_eV": {"r²SCAN+rVV10": -0.91, "rev-vdW-DF2": -0.67, "optB88-vdW": -0.95, "HSE06-D3(BJ)": -0.96, "ωB97M-V": -1.04, "spread": "0.37 eV (41%)"}, "vibrations": "estimated", "desorption": {"log10_prefactor_per_second_at_250_C": 17.4, "log10_rate_constant_per_second": {"r²SCAN+rVV10": [6.4, 8.5, 9.9], "rev-vdW-DF2": [9.2, 10.8, 11.9], "optB88-vdW": [5.9, 8.1, 9.6], "HSE06-D3(BJ)": [5.8, 8.0], "ωB97M-V": [4.8, 7.2, 8.8]}}}, "fastest_reaction_by_r²SCAN+rVV10_at_250_C": {"equation": "O–H* + HfCl₄ → O–HfCl₃* + HCl", "sort": "exchange of its Cl with the face's O–H", "lengths_at_its_top_Å": {"O–H, parting": 1.37, "H–Cl, forming": 1.45, "Hf–O, forming": 2.12}, "desorption_barrier_of_the_by_product_eV": {"r²SCAN+rVV10": 0.49, "rev-vdW-DF2": 0.39, "optB88-vdW": 0.46, "HSE06-D3(BJ)": 0.42, "ωB97M-V": 0.45, "spread": "0.10 eV (20%)"}, "vibrations": "calculated and from the clean face and estimated", "log10_prefactor_per_second_at_250_C": 13.1}, "other_reactions": [{"equation": "O–[C₃H₉Si]* + HfCl₄ → O–HfCl₃* + [C₃H₉Si]Cl, where the inhibitor's group is in square brackets"}]}}, "comparison": {"about": "These are calculated steps on ideal slabs, and no forecast of whether or where a film grows, even where the methods agree. A rule that we built on such steps called 22 of 50 published cases of selective deposition rightly (44%), where always saying “no selectivity” gets 25. What follows comes from the same states as the rates above. The precursor's uptake is how often an empty site gains it for at least a second. Where the bound molecule stays that long, every collision is assumed to count, less any that a calculated saddle before that state turns back. Otherwise it's the collisions times the chance of its likeliest reaction that leaves its central atom there. It has a range where a product can fall back or carry that atom off, or where the whole molecule, if it ignored its neighbours, would fill most sites but leaves within a second, as the further step that uses that state up takes a second or no time. Where r²SCAN+rVV10 has a by-product leave within that second, its calculated exit is the further step, and gives no range. By our own criterion the inhibitor stays where a lone molecule takes the layer's form within 100 s at 100 Pa, and then can't return to the gas within a second. A form that loses an H to a metal, or an acidic one to a bare metallic nitride's N or a metal's adsorbed O (whose hop to the metal is assumed), stays instead unless it's over 0.2 eV uphill in free energy, with that H adsorbed or gone as H₂ at 0.1 Pa, and always where we lack the H's energy. The layer is then taken to be complete, unless heat removes one of its molecules, or takes one over the top of a scission on a metal (other than a β hydrogen's), within a second, which may only thin it, and the precursor then has no rate. Nor has it where a form that wouldn't last crosses such a top, or loses one of two fragments other than H, sooner than it returns to the gas. Otherwise, where no form stays the surface is taken to be clean, though a few molecules may still break there, and where only another form does, whose layer wasn't calculated, the precursor has no rate. A layer is full by our own cut-off on what a further molecule gains, and a missing molecule's site is as it was before the inhibitor came. Further bonds, cross-links and reactions of a molecule's leftover ligands are left out, and only a few sorts of loss were searched. A form that has given off a by-product is assumed not to return, though on a hydroxylated oxide it might, by taking a neighbouring OH's proton.", "the_inhibitor's_fate": {"Co(0001)": {"note": "These leave out a possible way of decomposing, which wasn't searched.", "r²SCAN+rVV10": ["thins or decomposes", "thins or decomposes", "thins or decomposes"], "rev-vdW-DF2": ["thins or decomposes", "thins or decomposes", "has no known fate (its layer's energies and a lone molecule's disagree)"], "optB88-vdW": ["thins or decomposes", "thins or decomposes", "has no known fate (its layer's energies and a lone molecule's disagree)"]}, "SiO₂": {"r²SCAN+rVV10": ["stays", "stays", "is thinned by heat"], "rev-vdW-DF2": ["stays", "stays", "is thinned by heat"], "optB88-vdW": ["stays", "stays", "is thinned by heat"], "HSE06-D3(BJ)": ["stays", "stays", "is thinned by heat"], "ωB97M-V": ["stays", "stays", "is thinned by heat"]}}, "log10_of_the_precursor's_uptake_on_Co(0001)_over_that_on_SiO₂": {"without the inhibitor": {"r²SCAN+rVV10": [0.0, 0.0, 0.0], "rev-vdW-DF2": [0.1, 0.4, "-1.3 to 1.0"], "optB88-vdW": [0.0, 0.0, "-2.0 to 0.1"], "spread": [0.1, 0.4, 2.0]}}, "at_250_C": {"the inhibitor": "By r²SCAN+rVV10, on Co(0001) the inhibitor thins or decomposes, and on SiO₂ it stays. On Co(0001) the layer's form lasts only if the H that it loses is carried off. On Co(0001) heat breaks up a better-held molecule of the layer in very roughly 10^-3 s (C₅H₁₄NSi* → CH₃* + C₄H₁₁NSi*, +0.1 eV), though its fragments may rejoin. What that leaves can differ from the calculated gap. On Co(0001) H₂O removes a better-held molecule of the layer in about 10^0 s (C₅H₁₄NSi* + H₂O → SiMe₃(NMe₂) + OH*, -0.2 eV). What that leaves can differ from the calculated gap. On SiO₂ the inhibitor's own barrier is rough, as its top is no saddle. On SiO₂ heat removes a better-held molecule of the layer in very roughly 10^1 s (C₃H₉OSi* + H* → C₃H₁₀OSi, +2.2 eV), but that uses up the acidic H, and so only thins it. What that leaves can differ from the calculated gap. On SiO₂ one more molecule would still lower the free energy, by about 0.5 eV. On SiO₂ our full layer is denser than most measured trimethylsilyl layers on silica, so a real one may block far less.", "without the inhibitor": "By r²SCAN+rVV10, on Co(0001) the precursor binds by 2.2 eV and stays, and is assumed to be taken up at every collision, which is an upper limit, as any barrier on its way in is left out. On SiO₂ the precursor is taken up by reacting (O–H* + HfCl₄ → O–HfCl₃* + HCl), at about 10^4 s⁻¹. Its calculated uptake is within tenfold on the two by all 3 methods. It's over 1 s⁻¹ on both by all 3 methods."}}, "run_times": {"about": "Measured hours of all the calculations that this pair draws on, most of which other records share. A card is a GPU.", "programs": ["dft", "dft", "PET-MAD-S 1.6.0", "PET-OMat-S 1.0.0", "simple-dftd3 1.7"], "r²SCAN+rVV10": {"core_hours": 2979.78, "card_hours": 0.02}, "rev-vdW-DF2": {"core_hours": 164.2}, "optB88-vdW": {"core_hours": 145.45}, "HSE06-D3(BJ)": {"core_hours": 7.78, "card_hours": 0.2}, "ωB97M-V": {"core_hours": 23.59, "card_hours": 0.39}, "searches, and other runs": {"core_hours": 658.75, "card_hours": 0.22}}}